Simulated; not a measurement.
{"series": "direct exchange between the top two layers, as the strain changes (dopant: C; crystal: Si; face: (001)-2×1; cover: Cl)", "what_changes": "the strain", "about": "These values are gathered from the members' own records, and the series may have further members that aren't given here. A pair of members is compared in the methods that have both. The methods disagree on it if two put it in opposite orders, each by more than any stated margin, and it's otherwise too close to tell if one is within that margin. Signs are counted likewise. A percentage is null where the mean size is within the margin. Agreement between methods doesn't show that they're right.", "quantities": [{"quantity": "the barrier from the lowest earlier minimum on the surface to the saddle, in eV", "methods_and_checks": ["Plane-wave PAW DFT on slabs in the DFT code, with no zero-point terms. A learned potential proposed the structures, r²SCAN+rVV10 converged them, and any other method is a single point on those. This sort of step hasn't been checked against measurements. Where 17 of our saddles' energies from the gas were set against experiments, mostly for small molecules on silicon and metals, r²SCAN+rVV10 was off by 0.38 eV on average (70% of their mean size), and too low in 16. On the same structures the error was 0.30 eV (55%) in rev-vdW-DF2, 0.28 eV (51%) in RPBE. RPBE has no dispersion term, so can put a state that dispersion binds, as it does a large adsorbed molecule, far too high. The methods' agreement is therefore also counted without it."], "members": [{"member": "strained by −3.0% in its plane", "r²SCAN+rVV10": 3.7, "HSE06-D3(BJ)": 3.85, "rev-vdW-DF2": 3.45, "RPBE": 3.57}, {"member": "strained by −1.5% in its plane", "r²SCAN+rVV10": 3.45, "HSE06-D3(BJ)": 3.54, "rev-vdW-DF2": 3.23, "RPBE": 3.37}, {"member": "none", "r²SCAN+rVV10": 3.16, "HSE06-D3(BJ)": 3.22, "rev-vdW-DF2": 2.98, "RPBE": 3.13}, {"member": "strained by +1.5% in its plane", "r²SCAN+rVV10": 2.74, "HSE06-D3(BJ)": 2.84, "rev-vdW-DF2": 2.73, "RPBE": 2.88}, {"member": "strained by +3.0% in its plane", "r²SCAN+rVV10": 2.41, "HSE06-D3(BJ)": 2.5, "rev-vdW-DF2": 2.4, "RPBE": 2.57}], "agreement": {"margin": 0.03, "all methods but RPBE": {"on_each_member's_sign": {"agree": 5, "disagree": 0}, "on_each_pair's_order": {"agree": 10, "disagree": 0}}, "all methods": {"on_each_member's_sign": {"agree": 5, "disagree": 0}, "on_each_pair's_order": {"agree": 10, "disagree": 0}}, "HSE06-D3(BJ) against r²SCAN+rVV10": {"on_each_member's_sign": {"agree": 5, "disagree": 0}, "on_each_pair's_order": {"agree": 10, "disagree": 0}, "mean_difference": 0.098, "mean_absolute_difference_as_percent_of_the_mean_size": 3.2, "mean_absolute_difference_in_changes_between_members_as_percent_of_their_mean_size": 5.8}, "rev-vdW-DF2 against r²SCAN+rVV10": {"on_each_member's_sign": {"agree": 5, "disagree": 0}, "on_each_pair's_order": {"agree": 10, "disagree": 0}, "mean_difference": -0.134, "mean_absolute_difference_as_percent_of_the_mean_size": 4.3, "mean_absolute_difference_in_changes_between_members_as_percent_of_their_mean_size": 21.0}, "RPBE against r²SCAN+rVV10": {"on_each_member's_sign": {"agree": 5, "disagree": 0}, "on_each_pair's_order": {"agree": 10, "disagree": 0}, "mean_difference": 0.012, "mean_absolute_difference_as_percent_of_the_mean_size": 3.5, "mean_absolute_difference_in_changes_between_members_as_percent_of_their_mean_size": 24.3}}}, {"quantity": "the largest rise on the whole way from the reactants to the products, any desorption included, in eV", "methods_and_checks": ["Plane-wave PAW DFT on slabs in the DFT code, with no zero-point terms. A learned potential proposed the structures, r²SCAN+rVV10 converged them, and any other method is a single point on those. This sort of step hasn't been checked against measurements. Where 17 of our saddles' energies from the gas were set against experiments, mostly for small molecules on silicon and metals, r²SCAN+rVV10 was off by 0.38 eV on average (70% of their mean size), and too low in 16. On the same structures the error was 0.30 eV (55%) in rev-vdW-DF2, 0.28 eV (51%) in RPBE. RPBE has no dispersion term, so can put a state that dispersion binds, as it does a large adsorbed molecule, far too high. The methods' agreement is therefore also counted without it."], "members": [{"member": "strained by −3.0% in its plane", "r²SCAN+rVV10": 3.7, "HSE06-D3(BJ)": 3.85, "rev-vdW-DF2": 3.45, "RPBE": 3.57}, {"member": "strained by −1.5% in its plane", "r²SCAN+rVV10": 3.45, "HSE06-D3(BJ)": 3.54, "rev-vdW-DF2": 3.23, "RPBE": 3.37}, {"member": "none", "r²SCAN+rVV10": 3.16, "HSE06-D3(BJ)": 3.22, "rev-vdW-DF2": 2.98, "RPBE": 3.13}, {"member": "strained by +1.5% in its plane", "r²SCAN+rVV10": 2.74, "HSE06-D3(BJ)": 2.84, "rev-vdW-DF2": 2.73, "RPBE": 2.88}, {"member": "strained by +3.0% in its plane", "r²SCAN+rVV10": 2.41, "HSE06-D3(BJ)": 2.5, "rev-vdW-DF2": 2.4, "RPBE": 2.57}], "agreement": {"margin": 0.03, "all methods but RPBE": {"on_each_member's_sign": {"agree": 5, "disagree": 0}, "on_each_pair's_order": {"agree": 10, "disagree": 0}}, "all methods": {"on_each_member's_sign": {"agree": 5, "disagree": 0}, "on_each_pair's_order": {"agree": 10, "disagree": 0}}, "HSE06-D3(BJ) against r²SCAN+rVV10": {"on_each_member's_sign": {"agree": 5, "disagree": 0}, "on_each_pair's_order": {"agree": 10, "disagree": 0}, "mean_difference": 0.098, "mean_absolute_difference_as_percent_of_the_mean_size": 3.2, "mean_absolute_difference_in_changes_between_members_as_percent_of_their_mean_size": 5.8}, "rev-vdW-DF2 against r²SCAN+rVV10": {"on_each_member's_sign": {"agree": 5, "disagree": 0}, "on_each_pair's_order": {"agree": 10, "disagree": 0}, "mean_difference": -0.134, "mean_absolute_difference_as_percent_of_the_mean_size": 4.3, "mean_absolute_difference_in_changes_between_members_as_percent_of_their_mean_size": 21.0}, "RPBE against r²SCAN+rVV10": {"on_each_member's_sign": {"agree": 5, "disagree": 0}, "on_each_pair's_order": {"agree": 10, "disagree": 0}, "mean_difference": 0.012, "mean_absolute_difference_as_percent_of_the_mean_size": 3.5, "mean_absolute_difference_in_changes_between_members_as_percent_of_their_mean_size": 24.3}}}, {"quantity": "the reaction energy, in eV", "methods_and_checks": ["Plane-wave PAW DFT on slabs in the DFT code, with no zero-point terms. A learned potential proposed the structures, r²SCAN+rVV10 converged them, and any other method is a single point on those. This sort of step hasn't been checked against measurements. Where 17 of our saddles' energies from the gas were set against experiments, mostly for small molecules on silicon and metals, r²SCAN+rVV10 was off by 0.38 eV on average (70% of their mean size), and too low in 16. On the same structures the error was 0.30 eV (55%) in rev-vdW-DF2, 0.28 eV (51%) in RPBE. RPBE has no dispersion term, so can put a state that dispersion binds, as it does a large adsorbed molecule, far too high. The methods' agreement is therefore also counted without it."], "members": [{"member": "strained by −3.0% in its plane", "r²SCAN+rVV10": 1.53, "HSE06-D3(BJ)": 1.49, "rev-vdW-DF2": 1.41, "RPBE": 1.38}, {"member": "strained by −1.5% in its plane", "r²SCAN+rVV10": 1.43, "HSE06-D3(BJ)": 1.4, "rev-vdW-DF2": 1.33, "RPBE": 1.3}, {"member": "none", "r²SCAN+rVV10": 1.34, "HSE06-D3(BJ)": 1.31, "rev-vdW-DF2": 1.24, "RPBE": 1.21}, {"member": "strained by +1.5% in its plane", "r²SCAN+rVV10": 1.26, "HSE06-D3(BJ)": 1.23, "rev-vdW-DF2": 1.16, "RPBE": 1.14}, {"member": "strained by +3.0% in its plane", "r²SCAN+rVV10": 1.18, "HSE06-D3(BJ)": 1.15, "rev-vdW-DF2": 1.09, "RPBE": 1.07}], "agreement": {"margin": 0.03, "all methods but RPBE": {"on_each_member's_sign": {"agree": 5, "disagree": 0}, "on_each_pair's_order": {"agree": 10, "disagree": 0}}, "all methods": {"on_each_member's_sign": {"agree": 5, "disagree": 0}, "on_each_pair's_order": {"agree": 10, "disagree": 0}}, "HSE06-D3(BJ) against r²SCAN+rVV10": {"on_each_member's_sign": {"agree": 5, "disagree": 0}, "on_each_pair's_order": {"agree": 10, "disagree": 0}, "mean_difference": -0.032, "mean_absolute_difference_as_percent_of_the_mean_size": 2.4, "mean_absolute_difference_in_changes_between_members_as_percent_of_their_mean_size": 2.3}, "rev-vdW-DF2 against r²SCAN+rVV10": {"on_each_member's_sign": {"agree": 5, "disagree": 0}, "on_each_pair's_order": {"agree": 10, "disagree": 0}, "mean_difference": -0.102, "mean_absolute_difference_as_percent_of_the_mean_size": 7.6, "mean_absolute_difference_in_changes_between_members_as_percent_of_their_mean_size": 6.9}, "RPBE against r²SCAN+rVV10": {"on_each_member's_sign": {"agree": 5, "disagree": 0}, "on_each_pair's_order": {"agree": 10, "disagree": 0}, "mean_difference": -0.128, "mean_absolute_difference_as_percent_of_the_mean_size": 9.5, "mean_absolute_difference_in_changes_between_members_as_percent_of_their_mean_size": 10.3}}}]}